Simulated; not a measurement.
{"formula": "Si2BAs", "space_group": "I-42d", "property": "relaxed structure and formation energy", "method": {"name": "r²SCAN", "program": "dft", "known_error": "On compounds other than oxides and halides in our tests, it missed measured formation enthalpies by 0.06 eV per atom and volumes by 1.6% on average."}, "notes": ["A learned potential took the relaxation's first steps, and DFT finished it. No distortion of lower symmetry was looked for, except any that an order of spins or orbitals brings, so the crystal may be unstable against one.", "The hull is built from a list of measured and predicted phases of these elements, in the same method. Most of those were relaxed by a learned potential and then loosely by DFT, which in a few left the potential's cell as it was.", "Our list of phases has no other structure of this formula, so none was compared."], "caution": "Some of these results are doubtful; see the notes after them.", "structure": {"cell": {"a": 5.085, "c": 10.044}, "sites": [["Si", "8d", 0.188, 0.25, 0.125], ["B", "4a", 0, 0, 0], ["As", "4b", 0, 0, 0.5]], "relaxed_in": "r²SCAN", "before_relaxation": {"source": "a calculated one from the Alexandria database", "space_group": "I-42d", "cell": {"a": 5.116, "c": 10.103}, "sites": [["Si", "8d", 0.1856, 0.25, 0.125], ["B", "4a", 0, 0, 0], ["As", "4b", 0, 0, 0.5]]}}, "values": {"formation_energy_eV_per_atom": -0.093, "energy_above_hull_meV_per_atom": 20, "cohesive_energy_eV_per_atom": 4.69, "band_gap_eV": 0.27, "gap_is_direct": true, "least_direct_gap_eV": 0.27, "density_g_per_cm3": 3.63, "volume_Å3_per_atom": 16.23, "magnetic_order": "none", "dimensions_of_bonding": 3, "is_polar": false, "nearest_neighbours_Å": {"Si–B": 2.03, "Si–As": 2.39}, "neighbours": {"Si": "2 B at 2.03 Å (124° apart) and 2 As at 2.39 Å [SiB₂As₂ tetrahedron, angles 97 to 124°]", "B": "4 Si at 2.03 Å", "As": "4 Si at 2.39 Å"}, "shortest_distances_of_other_pairs_Å": {"Si–Si": 3.18}, "lowest_mixture_of_other_formulas": [{"formula": "SiAs", "space_group": "Cmc2_1", "share_of_atoms": 0.417, "formation_energy_eV_per_atom": -0.124, "structure_is_by_analogy": true}, {"formula": "B6As", "space_group": "R-3m", "share_of_atoms": 0.292, "formation_energy_eV_per_atom": -0.21, "structure_is_from": "the Materials Project"}, {"formula": "Si", "share_of_atoms": 0.292}], "energy_above_that_mixture_meV_per_atom": 20}, "notes_on_the_results": {"notes": ["With a gap as narrow as this crystal's, r²SCAN can put the wrong valley lowest, as it does in Ge.", "The formation energy is relative to diamond Si, α-rhombohedral B and black As (not its usual form).", "No moments survive from a start with parallel spins.", "The band gap is direct, at Γ.", "In r²SCAN, a gap as narrow as this crystal's is often half the real one, or less."]}, "run_times": {"relaxation_and_ground_state": ["The learned potential PET-MAD, first guess at the structure, which DFT may not use (8 atoms): 12 s on 4 vCPUs (Intel Xeon).", "r²SCAN single point, 4 runs (8 atoms): from 3 s (5×5×5 k-mesh, light settings) to 14 s (75 k-points, spin-polarised) on 4 vCPUs (Intel Xeon), summing to 32 s.", "r²SCAN relaxation (8 atoms, 128 k-points, 4 steps): 13 s on 4 vCPUs (Intel Xeon).", "r²SCAN single point with band energies, 5 runs (8 atoms, 200 k-points): from 5 s (bands at 13 k-points) to 13 s (bands at 100 k-points) on 4 vCPUs (Intel Xeon), summing to 36 s.", "Together these used 6.2 vCPU-minutes."]}}